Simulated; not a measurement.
{"formula": "Al2GeTe", "space_group": "I-42d", "property": "lattice thermal conductivity", "of": {"temperature_K": 600}, "method": {"name": "the phonons' Boltzmann equation with three-phonon, four-phonon and isotope scattering, and wave-like tunnelling between branches, on forces from r²SCAN+rVV10", "program": "The DFT code, phono3py 4.13 and FourPhonon 1.3, with our own scripts for the force constants", "known_error": "In our test of r²SCAN near 300 K on 44 crystals that are bonded in three dimensions, it lay typically 13% above single crystals' measured values and 50% above polycrystals', and one in ten was off by a factor of 2."}, "notes": ["The crystal is taken as perfectly ordered, and any mixing of its elements on one kind of site, as in a solid solution, would usually lower the conductivity, and greatly if their masses differ widely.", "The conductivity is a mean over directions, for the perfect lattice as it is at 0 K, whether or not that survives to this temperature.", "The force constants were fitted to the forces in 140 randomly displaced supercells, with Born charges found by perturbation theory with r²SCAN.", "The strongest bonds set the cubic forces' share, which says little of a loosely held atom.", "The carriers' medians are weighted by the heat that each mode carries, and that of the free path needn't be the product of the other two. These medians follow whichever modes still carry the heat, so more scattering can raise them.", "Branches are counted from the lowest at each wavevector.", "The phonons' mesh has 1,210 wavevectors, and a listed mode's share of the heat is that of all its equivalent wavevectors together. The modes nearest Γ also stand for the longer waves that the mesh misses, so their shares, and those of the lowest frequencies, depend on the mesh. The four-phonon rates are sampled at random, so the lifetime and share of a mode that is scattered mostly that way can be far off.", "Tunnelling between branches is in the conductivity, and is left out of the shares of the heat and of the medians.", "The grains' walls are taken to scatter every phonon. The values by axis within one grain have the bulk crystal's tunnelling.", "Wavevectors q are in the reciprocal axes of the conventional cell.", "The values leave out spin–orbit coupling.", "The remaining notes are on the crystal's structure and ground state.", "The gap in r²SCAN+rVV10 is typically 20 to 30% too narrow, by our tests.", "With spin–orbit coupling a gap in r²SCAN+rVV10 is usually too narrow, so it needn't be nearer the real one than the gap without."], "values": {"conductivity_W_per_m_K": 10, "conductivity_by_axis_W_per_m_K": {"a": 11, "b": 11, "c": 9.9}, "isotopically_pure_conductivity_W_per_m_K": 11, "conductivity_in_100_nm_grains_W_per_m_K": 4.8, "conductivity_by_axis_within_one_100_nm_grain_W_per_m_K": {"a": 4.9, "b": 4.9, "c": 4.7}, "frequency_below_which_heat_is_carried_in_100_nm_grains_cm-1": {"50%": 60, "90%": 108}, "percent_of_heat_by_the_lowest_three_branches_in_100_nm_grains": 62, "lattice_thermal_diffusivity_mm2_per_s": 6.9, "isochoric_heat_capacity_MJ_per_m3_K": 1.52, "heat_carriers": {"median_free_path_nm": 160, "median_speed_km_per_s": 2.5, "median_lifetime_ps": 62, "percent_of_heat_capacity_that_carries_half_the_heat": 0.94}, "frequency_below_which_heat_is_carried_cm-1": {"50%": 43, "90%": 94}, "percent_of_heat_by_frequency_cm-1": {"0 to 20": 12, "20 to 40": 32, "40 to 60": 30, "60 to 80": 10, "80 to 100": 8, "100 to 120": 5, "over 120": 3}, "percent_of_heat_by_branch": {"1": 33, "2": 29, "3": 19, "4": 2, "5": 3, "6": 3, "7 to 24": 11}, "modes_that_carry_the_most_heat": [{"branch": 3, "at": "q = (1/11, 0, 0)", "equivalent_wavevectors": 4, "frequency_cm-1": 24, "speed_km_per_s": 4.6, "lifetime_ps": 170, "percent_of_heat": 3.9}, {"branch": 1, "at": "q = (1/11, 0, 0)", "equivalent_wavevectors": 4, "frequency_cm-1": 16, "speed_km_per_s": 3.1, "lifetime_ps": 250, "percent_of_heat": 3.5}, {"branch": 2, "at": "q = (1/11, 0, 0)", "equivalent_wavevectors": 4, "frequency_cm-1": 16, "speed_km_per_s": 3.1, "lifetime_ps": 250, "percent_of_heat": 3.5}, {"branch": 3, "at": "q = (1/11, 0, 1/5)", "equivalent_wavevectors": 8, "frequency_cm-1": 38, "speed_km_per_s": 4.8, "lifetime_ps": 65, "percent_of_heat": 3.1}, {"branch": 1, "at": "q = (1/11, 0, 1/5)", "equivalent_wavevectors": 8, "frequency_cm-1": 18, "speed_km_per_s": 2.3, "lifetime_ps": 230, "percent_of_heat": 2.5}, {"branch": 3, "at": "q = (1/11, 1/11, 0)", "equivalent_wavevectors": 4, "frequency_cm-1": 37, "speed_km_per_s": 4.9, "lifetime_ps": 91, "percent_of_heat": 2.1}, {"branch": 2, "at": "q = (1/11, 0, 1/5)", "equivalent_wavevectors": 8, "frequency_cm-1": 25, "speed_km_per_s": 3.1, "lifetime_ps": 100, "percent_of_heat": 2.0}, {"branch": 2, "at": "q = (1/11, 1/11, 1/5)", "equivalent_wavevectors": 8, "frequency_cm-1": 23, "speed_km_per_s": 2.4, "lifetime_ps": 200, "percent_of_heat": 2.0}], "heat_capacity_weighted_anharmonic_linewidth_percent_of_frequency": 1.8, "cubic_forces_at_classical_thermal_displacements_percent_of_harmonic": 25, "four_phonon_percent_of_heat_carrying_phonons_scattering": 18, "tunnelling_percent_of_conductivity": 2}, "structure": {"cell": {"a": 5.963, "c": 11.924}, "sites": [["Al", "8d", 0.207, 0.25, 0.125], ["Ge", "4a", 0, 0, 0], ["Te", "4b", 0, 0, 0.5]], "relaxed_in": "r²SCAN+rVV10", "starting_structure": "a calculated one from the Alexandria database"}, "ground_state": {"method": "r²SCAN+rVV10", "program": "dft", "energy_above_hull_meV_per_atom": 0, "magnetic_order": "none"}, "notes_on_the_results": {"notes": ["The conductivity would be 23% higher without four-phonon scattering, and 1% higher in the relaxation-time approximation.", "Our own correction for the longest sound waves, which phono3py's mesh samples poorly, gives 12% of the conductivity.", "Tunnelling isn't calculated again for the mean values without four-phonon scattering, with one isotope of each element and in grains, but is held at 0.19 W/(m K).", "By the fitted force constants, the lowest optical mode at Γ is 75 cm⁻¹, moving the atoms mostly perpendicular to c, with 60% of its kinetic energy on Te, 22% on Al and 18% on Ge; and the lowest mode of the waves that double the cell, at q = (1/2, 1/2, 0), is 55 cm⁻¹, moving the atoms mostly perpendicular to c, with 55% of its kinetic energy on Te, 25% on Ge and 20% on Al.", "A separate calculation of its harmonic spectrum, by frozen waves, found no imaginary mode at its own wavevectors."]}, "run_times": {"this_property": ["Drawing of randomly displaced supercells: 1 s on 4 vCPUs (AMD EPYC).", "r²SCAN+rVV10 single point, 116 runs: from 7 s (32 atoms, 12 k-points) to 16 s (40 atoms, 9 k-points) on 16 vCPUs, summing to 20 min.", "r²SCAN+rVV10 single point, 28 runs (24 atoms): from 15 s to 23 s (both of those: 12 k-points) on 4 vCPUs (AMD EPYC), summing to 8.2 min.", "r²SCAN DFPT permittivity and Born charges with their ground state (8 atoms, 147 k-points, further k-points of its own for the field's response): 36 s on 4 vCPUs (AMD EPYC 9R45).", "phono3py and FourPhonon, phonon Boltzmann transport with three-phonon scattering and randomly sampled four-phonon processes, after a fit of force constants to given forces (8 atoms, 1,210 three-phonon q-points): 4.1 min on 16 vCPUs (Intel Xeon).", "Together these used 7.1 vCPU-hours."]}}